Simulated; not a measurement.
{"formula": "Ce3NpO8", "space_group": "R-3m", "property": "band gap", "method": {"name": "HSE06, without phonons or spin–orbit coupling", "program": "dft", "known_error": "We have no test on such magnets, and in our tests on four magnetic dioxides of actinides HSE06 missed the measured gap by 0.3 eV on average."}, "notes": ["HSE06 with spin–orbit coupling isn't set up here for magnets.", "Spin–orbit coupling, which is left out, splits a partly filled f shell, and may change this gap markedly.", "Coordinates of k are in the reciprocal axes of the conventional cell.", "The remaining notes are on the crystal's structure and ground state.", "A partly filled 5f shell has several states in r²SCAN, and a calculation can end in one that is up to 0.1 eV per atom above the lowest, with another gap and another ranking of the magnetic orders.", "The ground state's moments on neptunium are the spins alone, without the orbital moments that spin–orbit coupling brings. The real moments on neptunium, and their order, may be quite different, or they may vanish.", "r²SCAN puts the filled 5f levels of neptunium too high and the empty ones too low, so the real gap may be much wider than r²SCAN's, as it was by 1.5 to 2 eV in our tests of three dioxides.", "The ground state's two gaps alone don't show whether spin–orbit coupling has inverted the bands.", "r²SCAN can choose the wrong magnetic order, or give one to a crystal that really has none."], "caution": "Some of these results are doubtful; see the notes after them.", "values": {"band_gap_eV": 1.91, "gap_type": "direct", "valence_top_at": "zone-boundary point k = (0, 0.5, 1)", "conduction_bottom_at": "zone-boundary point k = (0, 0.5, 1)", "least_direct_gap_eV": 1.91, "band_gap_with_spin_orbit_eV": null}, "structure": {"cell": {"a": 3.845, "c": 37.599}, "sites": [["Ce", "3a", 0, 0, 0], ["Ce", "6c", 0, 0, 0.2498], ["Np", "3b", 0, 0, 0.5], ["O", "6c", 0, 0, 0.0627], ["O", "6c", 0, 0, 0.1868], ["O", "6c", 0, 0, 0.3125], ["O", "6c", 0, 0, 0.4383]], "relaxed_in": "r²SCAN", "starting_structure": "a calculated one, made by putting other elements into a structure from the Materials Project or the Crystallography Open Database and relaxing it with the learned potential PET-OMat"}, "ground_state": {"method": "r²SCAN", "program": "dft", "energy_above_hull_meV_per_atom": 1, "band_gap_eV": 0.33, "band_gap_with_spin_orbit_eV": 0.23, "magnetic_order": "ferromagnetic", "kind_of_order_is_decided_in_this_method": false}, "notes_on_the_results": {"notes": ["Both edges belong to the majority spin.", "HSE06's state is the lower of two that were found with the d or f orbitals filled differently, by 3 meV per atom.", "The remaining notes are on the crystal's structure and ground state.", "The magnetic order is undecided, since the lowest states are too close to rank with confidence."]}, "run_times": {"this_property": ["HSE06 single point with band energies, 2 runs (12 atoms, 64 k-points, bands at 2 k-points, spin-polarised): 58 s to 1.9 min each on 16 vCPUs (AMD EPYC).", "PBEsol+U single point, 2 runs (12 atoms, 16 k-points, spin-polarised): 5 to 11 s each on 4 vCPUs (Intel Xeon 6975P-C).", "PBEsol+U search for the lowest filling of the orbitals (12 atoms, 16 k-points, spin-polarised, light settings): 49 s on 4 vCPUs (Intel Xeon 6975P-C).", "Together these used 50 vCPU-minutes."]}}